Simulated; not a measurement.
{"step": "the O vacancy + H₂ → 2 H on its cations", "site": "a vacancy of O", "place": "0.1 Å into the amorphous Al₂O₃ from interface 1, the upper cation-terminated (001) face of GaAs under Al₂O₃", "stack": "Al₂O₃ on Ga-terminated GaAs(001)", "series": ["the reactions of one O vacancy (at O107, a vacancy of O) in a stack of Al₂O₃ on Ga-terminated GaAs(001), by the reagent"], "model": "The clean cell has 257 atoms and is 11.3 × 11.3 Å in the plane. It repeats 18 Å of GaAs and 13 Å of amorphous Al₂O₃, with no vacuum. The cell is a periodic stack of 18 Å of GaAs(001), at its own r²SCAN lattice in the plane, and 13 Å of amorphous Al₂O₃, of about 3.2 g/cm³. The channel's two faces have 31 Ga–O and 2 Ga–H bonds. The film has just enough oxygen to close every shell. The learned potentials NEP89 and PET-MAD melted the film and cooled it over about 140 ps, with restraints that kept the faces' chosen bonds, the layers and a small dipole, and kept it from crystallising. It was chosen from several such quenches for a clean gap and a weak field in the channel, in r²SCAN. r²SCAN made and undid 24 defects in it, to let it settle, and relaxed its atoms and its period. A real interface has many local structures, and this is only one model.", "method": "Plane-wave PAW DFT in our DFT code, with waves that fade out about a cutoff of 510 eV and end at 561, the one k-point (¼, ¼, ¼) and 0.01 eV of Gaussian smearing. A model of springs sketched routes for this step, with its possible partners and the sides from which they meet. A learned potential followed those, and proposed 2 routes. The meta-GGA r²SCAN took a single point at each one's top, and relaxed the ends of each, with all atoms free in a fixed lattice. It ran a climbing-image nudged elastic band of five inner images on 2 of them, and the one with about the lowest top is given, with a preference for the named bonds and for low ends. The screened hybrid HSE06 then relaxed that route's ends and band again. The values in the double range-separated hybrid HISS are single points on HSE06's structures. The values in r²SCAN+rVV10 and the GGA RPBE are single points on r²SCAN's structures. The periodic images of each stage's fitted dipole are removed by this study's own model of layered dielectrics. Every functional's start, top and end were solved with a search for lower electronic states. This is one step at one site of one model, and another mechanism can be lower. The energies have no vibrations, tunnelling or temperature.", "known_errors": "Against 10 measured activation energies of H₂'s reaction with dangling bonds and of the H's loss, with zero-point terms, HSE06 was 0.35 eV off on average (16% of their size). That missed our marks, but beat predicting no change between like cases. The others' mean misses were: HISS 0.36 eV (17%), r²SCAN 0.39 eV (18%). At the Si and Ge of a channel, its barriers counted from H₂ in the gas were on average 0.33 eV too low (21%), and its energies to free an H atom 0.48 eV too high (18%). Some of the measured barriers count from H₂ dissolved in the oxide, which could move that first error by 0.1 eV (6%) either way. Those are all in Si, SiGe, SiC or SiO₂, and no other material's, passivant's or step's energy was checked. In 162 cases drawn at random, a wider search from another seed found a top over 0.1 eV lower in r²SCAN for 11, by up to 1.05 eV (65% of its barrier). In 124 cases, VASP's r²SCAN barrier on the same structures differed by 0.01 eV on average (0.9%). A site alone was relaxed once from the clean stack's structure, with no search for lower forms. ", "notes": ["The two paths differ in whether Ga99–H258 and Ga99–H259 change, so some of the functionals' spread may come from that."], "conventions": "The reaction energy is the end's less the start's. Each is this route's own local minimum, with the reactants or the products side by side, and their lowest form can lie well under it. Atoms keep their numbers in the clean stack, but for added ones and the site's own H, which follow those, and z runs across the layers. Each near atom is given in one periodic image, so a bond may cross the cell's edge. An IAO charge is an atom's charge in our DFT code's intrinsic atomic orbitals.", "bonds_in_HSE06": {"broken": ["Ga99–Al172", "Ga100–O222", "Al201–O251", "H258–H259"], "formed": ["Ga100–H258", "Al172–H259"]}, "barrier_eV": {"HSE06": 0.3, "HISS": 0.22}, "reverse_barrier_eV": {"HSE06": 1.4, "HISS": 1.58}, "reaction_energy_eV": {"HSE06": -1.1, "HISS": -1.35}, "agreement_of_the_functionals": {"spread_of_the_barrier": "0.21 eV, or 70% of HSE06's barrier", "all_give_the_reaction_energy_one_sign": true}, "paths": {"HSE06": {"distance_along_it_angstrom": [0.0, 0.77, 1.66, 2.6, 3.41, 4.53, 5.73], "uncorrected_energy_eV": [0.0, 0.06, 0.1, 0.23, 0.3, -0.87, -1.09], "lengths_angstrom": {"Ga99–Al172": [2.7, 2.69, 2.65, 2.66, 2.76, 3.14, 3.4], "Ga99–H258": [2.93, 2.96, 2.83, 2.79, 2.69, 2.7, 1.97], "Ga100–O222": [2.06, 2.58, 2.95, 2.96, 2.92, 2.97, 3.11], "Ga100–H258": [3.21, 2.83, 2.35, 1.97, 1.73, 1.53, 1.66], "Al172–H259": [3.84, 3.73, 3.4, 2.85, 2.37, 1.69, 1.59], "Al201–O251": [2.15, 2.35, 2.43, 2.43, 2.43, 2.45, 2.48], "H258–H259": [0.75, 0.75, 0.75, 0.78, 0.85, 1.75, 1.98]}}}, "rates": {"about": "Estimates as (kT/h) exp(−barrier/kT), with any zero-point term above, and with no entropy or tunnelling. They are for atoms that already lie as at that end, so the supply of a reactant isn't in them. A barrier under 0.15 eV has none, nor has a path with no top between its ends, or an end that is held or that lies over a dip. The isotope ratio is from the harmonic partition functions of the modes above. An error of 0.1 eV is a factor of 18 at 125 °C, and of 6 at 400 °C.", "forward at 125 °C": {"log10_per_second": {"HSE06": 9.5, "HISS": 10.5}, "spread_in_decades": 2.7, "rate_over_that_with_D_for_every_moving_H": 2.0}, "forward at 400 °C": {"log10_per_second": {"HSE06": 11.1, "HISS": 11.7}, "spread_in_decades": 1.6, "rate_over_that_with_D_for_every_moving_H": 1.8}, "reverse at 125 °C": {"log10_per_second": {"HSE06": -4.8, "HISS": -7.1}, "spread_in_decades": 4.5, "rate_over_that_with_D_for_every_moving_H": 1.1}, "reverse at 400 °C": {"log10_per_second": {"HSE06": 2.7, "HISS": 1.3}, "spread_in_decades": 2.7, "rate_over_that_with_D_for_every_moving_H": 1.2}}, "electrons_in_HSE06": {"gap of GaAs, eV": 1.25, "start": {"iao_charges": {"H258": 0.05, "H259": -0.02, "Al172": 1.04, "Ga99": 0.28, "Ga100": 0.67}, "localised orbitals over the valence edge of GaAs": [{"eV": 1.7, "spin": "both", "filling": 0.0, "largest_shares": {"Ga100": 0.17, "As91": 0.06, "As92": 0.04, "Ga99": 0.04}}]}, "top": {"iao_charges": {"H258": -0.02, "H259": 0.09, "Al172": 1.07, "Ga99": 0.31, "Ga100": 0.56}}, "end": {"iao_charges": {"H258": -0.16, "H259": -0.24, "Al172": 1.2, "Ga99": 0.57, "Ga100": 0.56}}}, "ends_in_HSE06": {"start": [{"atom": "H258", "bonds_angstrom": {"H259": 0.747}}, {"atom": "H259", "bonds_angstrom": {"H258": 0.747}}, {"atom": "Al172", "bonds_angstrom": {"O109": 1.76, "O234": 1.808, "O116": 1.82, "Ga99": 2.704}, "bond_angles_degrees": [85.4, 93.1, 102.4, 112.7, 114.0, 138.5]}, {"atom": "Ga99", "bonds_angstrom": {"O111": 1.888, "As96": 2.556, "As89": 2.587, "Al172": 2.704}, "bond_angles_degrees": [85.5, 93.0, 96.5, 100.4, 126.2, 161.9]}, {"atom": "Ga100", "bonds_angstrom": {"O112": 1.894, "O222": 2.057, "As91": 2.547, "As92": 2.613}, "bond_angles_degrees": [81.8, 84.1, 92.0, 99.4, 154.8, 165.7]}], "end": [{"atom": "H258", "bonds_angstrom": {"Ga100": 1.665}}, {"atom": "H259", "bonds_angstrom": {"Al172": 1.589}}, {"atom": "Al172", "bonds_angstrom": {"H259": 1.589, "O109": 1.739, "O234": 1.779, "O116": 1.812}, "bond_angles_degrees": [94.2, 99.6, 111.2, 113.3, 115.6, 119.7]}, {"atom": "Ga99", "bonds_angstrom": {"O111": 1.837, "As96": 2.475, "As89": 2.482}, "bond_angles_degrees": [104.1, 107.1, 127.0]}, {"atom": "Ga100", "bonds_angstrom": {"H258": 1.665, "O112": 1.859, "As92": 2.386, "As91": 2.595}, "bond_angles_degrees": [98.1, 101.4, 103.0, 103.5, 118.3, 127.7]}]}, "near_atoms_in_HSE06_angstrom": {"start": {"H259": [1.18, -1.15, 0.01], "H258": [1.47, -1.83, 0.12], "Ga99": [-1.33, -1.21, -0.44], "Ga100": [1.33, 1.33, -0.4], "Al172": [-1.8, 1.15, 0.79], "O135": [0.32, -0.87, 2.33], "O222": [0.85, 2.52, 1.2], "O111": [-1.62, -2.41, 1.0], "O112": [2.87, 1.0, 0.65], "As91": [-0.01, 2.51, -2.22], "O234": [-1.57, 1.1, 2.59], "O109": [-1.66, 2.87, 0.44], "Al192": [-0.18, -2.74, 2.19], "As89": [-0.27, -3.04, -1.93], "Al240": [-0.99, -0.41, 3.45], "As92": [2.52, -0.21, -2.15], "Al201": [2.54, 2.29, 1.84], "O116": [-3.53, 0.59, 0.9], "As96": [-3.08, -0.45, -2.14], "O110": [1.3, -3.67, 1.08], "Al215": [-0.41, 3.79, 1.57], "O211": [3.36, -1.41, 2.24], "Ga97": [-1.36, 4.06, -0.98], "H115": [3.46, -2.67, 0.02], "Ga103": [4.09, -1.61, -0.96], "Ga98": [0.79, -4.73, -0.37], "Ga104": [-4.7, 0.58, -0.65], "Al246": [-4.02, 0.23, 2.62], "Al181": [2.84, -3.45, 2.15], "Al159": [-2.46, 2.31, 3.6], "O206": [-1.98, 3.8, 2.78], "O251": [4.54, 1.84, 2.49], "O176": [-4.14, 1.9, 3.17]}, "top, those over 0.1 Å from the start": {"H259": [0.0, 0.0, 0.0], "H258": [0.84, -0.15, 0.07], "Ga99": [-1.57, -1.25, -0.43], "Ga100": [1.75, 1.02, -0.81], "O222": [0.67, 2.58, 1.42], "O112": [2.94, 1.12, 0.59], "As91": [0.1, 2.4, -2.15], "O109": [-1.77, 2.9, 0.45], "As92": [2.78, -0.42, -2.4], "Al201": [2.33, 2.32, 1.79], "Al215": [-0.48, 3.85, 1.65], "Ga97": [-1.28, 3.99, -0.96], "Ga103": [4.2, -1.72, -0.92]}, "end, those over 0.1 Å from the start": {"H259": [-1.28, 0.33, 0.01], "H258": [0.4, -0.6, -0.49], "Ga99": [-1.33, -1.52, -0.66], "Ga100": [1.51, 0.62, -0.73], "Al172": [-1.99, 1.41, 0.93], "O222": [0.57, 2.61, 1.46], "O112": [2.74, 0.95, 0.62], "As91": [0.12, 2.34, -2.07], "O234": [-1.7, 1.16, 2.67], "O109": [-1.87, 3.1, 0.52], "As89": [-0.17, -3.21, -2.05], "As92": [2.82, -0.45, -2.42], "Al201": [2.24, 2.27, 1.75], "O116": [-3.66, 0.73, 0.98], "O110": [1.27, -3.57, 1.03], "Al215": [-0.53, 3.92, 1.69], "Ga97": [-1.24, 4.01, -0.95], "Ga103": [4.23, -1.74, -0.94], "Al246": [-4.12, 0.28, 2.69], "Al159": [-2.54, 2.37, 3.72], "O206": [-2.04, 3.84, 2.9], "O176": [-4.21, 1.93, 3.3]}}, "run_times": ["r²SCAN relaxation in our DFT code (257 atoms): 99 s on 16 vCPUs (AMD EPYC).", "r²SCAN single point with a search for lower states in our DFT code (257 atoms): 109 s on 32 vCPUs (AMD EPYC).", "sketches of the reaction's routes from a model of springs: 4 s on 2 vCPUs (AMD EPYC).", "searches for saddles and their ends with a learned potential, and not DFT (258 atoms): 38 s on one shared H100.", "r²SCAN single point in our DFT code, 2 runs (258 atoms): 146 to 164 s each on 16 vCPUs (AMD EPYC 9755).", "r²SCAN relaxation of a reaction's end in our DFT code, 4 runs (258 atoms): 139 to 526 s each on 16 vCPUs (AMD EPYC, Intel Xeon).", "r²SCAN elastic band in our DFT code, 2 runs (258 atoms): 1,877 to 1,960 s each on 32 vCPUs (Intel Xeon).", "r²SCAN single point with a search for lower states in our DFT code, 4 runs (256 to 258 atoms): 15 to 17 s each on one H100.", "r²SCAN relaxation of a reaction's end in our DFT code (256 atoms): 14 s on one H100.", "HSE06 relaxation in our DFT code (257 atoms): 25 s on one H200.", "HSE06 single point with a search for lower states in our DFT code (257 atoms): 46 s on one H200.", "HSE06 relaxation of a reaction's end in our DFT code, 3 runs (256 to 258 atoms): 18 to 37 s each on one H100.", "HSE06 elastic band in our DFT code (258 atoms): 146 s on one H100.", "HSE06 single point with a search for lower states in our DFT code, 4 runs (256 to 258 atoms): 50 to 54 s each on one H100.", "HISS single point with a search for lower states in our DFT code, 4 runs (256 to 258 atoms): 65 to 103 s each on one H100.", "HISS single point with a search for lower states in our DFT code (257 atoms): 120 s on one H200.", "RPBE single point with a search for lower states in our DFT code, 4 runs (256 to 258 atoms): 13 to 18 s each on one H100.", "RPBE single point with a search for lower states in our DFT code (257 atoms): 240 s on 32 vCPUs (Intel Xeon).", "r²SCAN+rVV10 single point with a search for lower states in our DFT code, 4 runs (256 to 258 atoms): 15 to 26 s each on one H100.", "r²SCAN+rVV10 single point with a search for lower states in our DFT code (257 atoms): 240 s on 32 vCPUs (Intel Xeon).", "r²SCAN displacements of hydrogen in our DFT code, 3 runs (258 atoms): 960 to 1,538 s each on 16 vCPUs (AMD EPYC 9755, Intel Xeon)."]}